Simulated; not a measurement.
{"formula": "SrSnSe2", "space_group": "Pmn2_1", "property": "electric field gradients and quadrupole couplings", "method": {"name": "r²SCAN+rVV10", "program": "dft", "known_error": "In our tests on 74 crystals, 83 quadrupole couplings of various elements lay typically 10% from the measured ones, and within 25% four times in five, though small ones can be far off."}, "notes": ["The gradients are for atoms at rest. Vzz is the tensor's principal value of largest size. A coupling is the size of eQVzz/h, for the isotope's tabulated quadrupole moment Q (Stone, IAEA, INDC(NDS)-0833, 2021). A site's number counts its element's sites in the structure's order.", "Spin–orbit coupling is left out, which can move the gradients at and beside Sn. In our tests it moved some heavy elements' by next to nothing, and Bi's in Bi₂Se₃ by over half."], "caution": "The crystal's structure or ground state is in some doubt; see the notes after the results.", "values": {"sites": {"Sr": {"Vzz_1e21_V_per_m2": 2.25, "asymmetry": 0.31, "Vzz_axis": "towards a neighbouring Se", "isotope": "87Sr", "quadrupole_coupling_size_MHz": 16.6, "highest_NQR_line_MHz": 2.74}, "Sn": {"Vzz_1e21_V_per_m2": 5.87, "asymmetry": 0.39}, "Se1": {"Vzz_1e21_V_per_m2": -11.7, "asymmetry": 0.34}, "Se2": {"Vzz_1e21_V_per_m2": 9.17, "asymmetry": 0.11}}}, "structure": {"cell": {"a": 4.314, "b": 12.328, "c": 4.385}, "sites": [["Sr", "2a", 0, 0.1289, 0], ["Sn", "2a", 0, 0.6232, 0.0005], ["Se", "2a", 0, 0.3801, 0.9292], ["Se", "2a", 0, 0.8733, 0.0017]], "relaxed_in": "r²SCAN+rVV10", "starting_structure": "a calculated one from the Open Quantum Materials Database"}, "ground_state": {"method": "r²SCAN+rVV10", "program": "dft", "energy_above_hull_meV_per_atom": 42, "magnetic_order": "none"}, "notes_on_the_results": {"notes": ["The remaining notes are on the crystal's structure and ground state.", "Another structure of this formula, one from Alexandria in space group Cm, lies 23 meV per atom below the crystal.", "At its size, the gap in r²SCAN+rVV10 is typically 20 to 40% too narrow, by our tests, and can be under half the real one."]}, "run_times": {"this_property": ["r²SCAN+rVV10 single point with electric field gradients (8 atoms, 168 k-points): 26 s on 4 vCPUs (AMD EPYC)."]}}